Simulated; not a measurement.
{"formula": "SrAsSe2F", "space_group": "P4/nmm", "property": "orbital make-up of the electronic states", "method": {"name": "r²SCAN+rVV10, with Löwdin's projections of the states", "program": "our DFT code", "known_error": "In our tests on 61 crystals, our DFT code and VASP agreed within 0.05 eV on a centre and 1 point on a share nine times in ten, but another choice of orbitals often changes a share by 10 to 60% of itself, and typically moves a centre by 0.1 eV, or by 0.3 for an early metal's d and 0.7 for a metal's p."}, "notes": ["Our DFT code projects the states on free atoms' orbitals, made orthogonal by Löwdin's method, and our own script averages over energy, so counts and shares are approximate.", "A shell's centre is the mean energy of the middle 80% of its filled states, over all its element's atoms, and its marks are the means around their 10% and 90% points. Its count includes its share of the bonds, so a formally empty shell has one too.", "What a shell has below the lowest energy that is counted, as in the 2s bands of N, O and F, is left out, so its count can be short.", "Energies are from the valence-band top, and states are counted down to −12 eV, or −17 for As 4s. A shell may have gaps between its marks, so its centre is a mean and needn't be a level. Weight in a distant band can pull a mark far out, and the centre too.", "The shares of the highest filled and the lowest empty state are means over any states that are degenerate with them. Those within 0.3 eV can differ, since a flatter band nearby can outweigh that state.", "The rest of the states lies in shells that aren't named, such as most elements' outer s, or in no orbital, as between the atoms. Most metals' empty p shells aren't projected on, so their neighbours' counts and shares take in part of that weight.", "The empty d shell of Sr is projected on for the shares, and not for the counts.", "The d shell of Sr is wide enough to take in part of the neighbours' states, so its weight in the filled states can be too high.", "These states are calculated without spin–orbit coupling, which would split Se 4p."], "caution": "The crystal's structure or ground state is in some doubt; see the notes after the results.", "values": {"filled_shells": {"As 4s": {"electrons_per_atom": 1.9, "centre_eV": -10.54, "lower_mark_eV": -14.1, "upper_mark_eV": -3.7}, "As 4p": {"electrons_per_atom": 2.4, "centre_eV": -3.58, "lower_mark_eV": -5.1, "upper_mark_eV": -1.7}, "Se 4p": {"electrons_per_atom": 4.6, "centre_eV": -2.16, "lower_mark_eV": -4.8, "upper_mark_eV": -0.7}, "F 2p": {"electrons_per_atom": 5.8, "centre_eV": -5.25, "lower_mark_eV": -5.9, "upper_mark_eV": -4.5}}, "shares_within_0.3_eV_of_the_valence_band_top_percent": {"Se 4p": 65, "As 4s": 16, "As 4p": 14, "Sr 4d": 1, "the rest": 4}, "shares_within_0.3_eV_of_the_conduction_band_bottom_percent": {"As 4p": 63, "Se 4p": 24, "Sr 4d": 3, "As 4s": 1, "the rest": 9}, "shares_of_the_highest_filled_state_percent": {"Se 4p": 72, "As 4s": 22, "As 4p": 4, "the rest": 2}, "shares_of_the_lowest_empty_state_percent": {"As 4p": 67, "Se 4p": 14, "Sr 4d": 1, "the rest": 17}}, "structure": {"origin_choice": 2, "cell": {"a": 3.935, "c": 14.116}, "sites": [["Sr", "2c", 0.25, 0.25, 0.1041], ["As", "2c", 0.25, 0.25, 0.6311], ["Se", "2c", 0.25, 0.25, 0.3962], ["Se", "2c", 0.25, 0.25, 0.7973], ["F", "2a", 0.75, 0.25, 0]], "relaxed_in": "r²SCAN+rVV10", "starting_structure": "a calculated one from the Alexandria database"}, "ground_state": {"method": "r²SCAN+rVV10", "program": "our DFT code", "energy_above_hull_meV_per_atom": 58, "magnetic_order": "none"}, "notes_on_the_results": {"notes": ["The remaining notes are on the crystal's structure and ground state.", "In r²SCAN+rVV10, a gap as narrow as this crystal's is often half the real one, or less."]}, "run_times": {"this_property": ["Our DFT code, r²SCAN+rVV10 single point with density of states, 2 runs (10 atoms, 192 k-points, 784-point k-mesh for the density of states): 15 to 18 s each on 16 vCPUs (AMD EPYC).", "Of these, the runs added for the analysis of the shells (methods run: r²SCAN+rVV10) used 4.0 vCPU-minutes.", "Of these, the runs added for the analysis of the band edges (methods run: r²SCAN+rVV10) used 4.8 vCPU-minutes.", "A calculation may also rest on runs that weren't added for it."]}}